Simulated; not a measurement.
{"formula": "Ba2YAlSe5", "space_group": "P-1", "property": "point defect", "of": {"defect": "Ba on Y's site"}, "method": {"name": "r²SCAN+rVV10 supercell at one k-point, searched from several starting structures in PBEsol, corrected for its size, and set against HSE06's band edges", "program": "VASP 6.6.1, with our DFT code for the band edges and the permittivity, and pydefect 0.10.1 for the correction", "known_error": "This sort of defect wasn't checked systematically, but donors' levels deeper than 0.1 eV were 0.4 eV from measured ones on average, and anion vacancies' 0.6 eV, and localised holes were up to 0.8 eV too deep; formation energies were 0.5 eV off for Schottky and Frenkel pairs, nearly all in halides, and a like calculation of neutral oxygen vacancies was 0.8 eV off."}, "notes": ["Charges from +3 to −1 were calculated, in a supercell of 54 atoms whose images lie 10.6 Å apart. There, at one mean-value k-point, away from Γ, VASP relaxed 14 defect structures with PBEsol, and then, with r²SCAN+rVV10, the best at each charge that the defect held. A relaxation stops, often at its first step in the second functional, once it is predicted to gain under 4 meV more in the first or 8 meV in the second, and that gain is counted. One that runs out of steps may have up to 50 meV left. The size correction (after Kumagai and Oba) uses a static permittivity of 11.5 to 12.5 by axis.", "The remaining notes are on the crystal's structure and ground state.", "The gap in r²SCAN+rVV10 is typically 20 to 30% too narrow, by our tests."], "caution": "Some of these results are doubtful; see the notes after them.", "values": {"host_band_gap_eV": 2.53, "stable_charges": [1, 0, -1], "transition_levels": [{"charges": "+1/0", "above_valence_band_eV": null, "below_conduction_band_eV": null}, {"charges": "0/-1", "above_valence_band_eV": 0.68, "below_conduction_band_eV": 1.85, "kind": "hole localised at the defect"}], "formation_energy_with_fermi_level_at_valence_band_top_eV": {"+1": 0.91, "0": 1.29, "-1": 1.96}, "formation_energy_with_fermi_level_in_mid_gap_eV": 0.7, "growth_for_these_energies": {"favours_the_defect": "most", "chemical_potentials_from_elements_at_0_K_eV": {"Ba": -4.65, "Y": -5.54}, "in_equilibrium_with": ["solid Ba₅Al₂Se₈ (structure by analogy)", "solid BaSe from the Materials Project", "solid BaSe₃ from the Materials Project"]}, "opposite_growth": {"chemical_potentials_from_elements_at_0_K_eV": {"Ba": -3.04, "Y": -2.82}, "in_equilibrium_with": ["elemental Al", "solid BaAl₂Se₄ from the Materials Project", "solid BaY₂Se₄ from the Materials Project"], "adds_to_formation_energy_eV": 1.1}, "unpaired_electrons": {"+1": 0, "0": 1, "-1": 0}, "capture_of_a_carrier": {"charge_before": 0, "captures": "electron", "zero_phonon_line_eV": 1.85, "relaxation_energy_eV": 0.66, "mean_phonon_energy_meV": 19, "huang_rhys_factor": 34.3, "classical_barrier_to_nonradiative_capture_eV": 0.55, "emission_peak_if_radiative_eV": 1.2, "emission_width_at_300_K_eV": 0.44}}, "structure": {"cell": {"a": 7.293, "b": 8.683, "c": 9.424, "alpha": 103.57, "beta": 102.9, "gamma": 107.46}, "sites": [["Ba", "2i", 0.1308, 0.4759, 0.2893], ["Ba", "2i", 0.1627, 0.991, 0.2951], ["Y", "2i", 0.4977, 0.2295, 0.998], ["Al", "2i", 0.3044, 0.3717, 0.6899], ["Se", "2i", 0.008, 0.7582, 0.5057], ["Se", "2i", 0.2037, 0.9108, 0.9453], ["Se", "2i", 0.2117, 0.4076, 0.9252], ["Se", "2i", 0.4815, 0.6499, 0.6876], ["Se", "2i", 0.488, 0.1866, 0.6852]], "relaxed_in": "r²SCAN+rVV10", "starting_structure": "a guess, made by putting other elements into another crystal's structure, and relaxing or resizing it with learned potentials"}, "ground_state": {"method": "r²SCAN+rVV10", "program": "our DFT code", "energy_above_hull_meV_per_atom": 0, "magnetic_order": "none"}, "notes_on_the_results": {"notes": ["Aligned by the mean electrostatic potential, HSE06's valence-band top lies 0.30 eV below r²SCAN+rVV10's, and its conduction-band bottom 0.17 eV above r²SCAN+rVV10's, whose gap is 2.06 eV with the supercell's settings. Unless it is said below, a deep level stays put while those edges move, so its depth changes by that edge's shift.", "The level (+1/0) isn't settled, since if the localised hole comes out too deep, it comes out too near the valence band. The crossing (+1/−1) doesn't depend on that, and lies 0.53 eV above the valence-band top. At the level (0/−1) the hole is localised on a pair of Se that were 3.72 Å apart. Its energy is taken from the orbital that it empties, in the distorted cell with that orbital filled, since r²SCAN would spread it out, and moves with the valence-band top from r²SCAN to HSE06.", "At a charge of −1, it has 6 Se at 3.09 to 3.25 Å and 2 Al at 3.67 to 3.71 Å, where Y had 6 Se at 2.80 to 3.03 Å and 2 Al at 3.58 to 3.61 Å. At a charge of +1, it has 6 Se at 3.05 to 3.37 Å, where Y had 6 Se at 2.80 to 3.03 Å, and 2 Se atoms have moved 0.8 to 0.9 Å off their sites, and two Se have formed a bond of 2.41 Å. At a charge of 0 the defect has the localised hole. It is shared by two Se, which close from 3.72 to 3.27 Å and hold 43% and 28% of its orbital.", "At a charge of 0 the defect can capture an electron from the conduction-band bottom, which frees 1.85 eV. The atoms then move, by 5.0 amu^½ Å in mass-weighted distance, and give 0.66 eV to phonons, so the emission peaks at 1.20 eV. Of that relaxation, 0.16 eV is the correction for the cell's size, mostly for the ions' polarisation beyond it. The motion and its forces are only those within the cell. By the forces that set off that motion, the phonons' mean energy is 19 meV, and so the Huang–Rhys factor is 34. That makes the band 0.26 eV wide at half its height in the cold, and 0.44 eV at 300 K. The two states' parabolas cross 0.55 eV up, which is the classical barrier to capture without light. Any error in HSE06's gap passes into these energies. Stiff modes rule the phonons' mean energy, so the Huang–Rhys factor is a lower bound. In our tests in GaN, this method's emission peaks were 0.15 to 0.9 eV too low.", "These numbers aren't settled, and are only for information. Counted from the valence-band top, the runs put the level (+1/0) at 0.37 eV.", "With the Fermi level less than 0.57 eV below the conduction-band bottom its energy is below zero, so it would form until it had pushed the Fermi level back.", "The charge 0 is stable by only 0.15 eV, which is within this method's error, so it may not be stable at all. This Ba has no valence electron left to give once the defect's charge is −1, so at +1 the further holes are on the host's atoms. Only the nearest neighbours are listed, so longer bonds may be left out. HSE06 often makes so wide a gap too narrow, by a few tenths of an eV or, in the widest, by over 2 eV, so levels may lie further from one edge or both than is given, and one just inside the true gap may be missed. The edges' error also passes into the formation energies of charged states, and of those with a shallow or localised carrier."]}, "run_times": {"this_property": ["Our DFT code, r²SCAN single point (18 atoms, 24 k-points): 19 s on 4 vCPUs (AMD EPYC).", "Our DFT code, r²SCAN single point (18 atoms, 80 k-points): 17 s on 16 vCPUs (AMD EPYC).", "Our DFT code, r²SCAN single point with band energies, 3 runs (18 atoms, 24 k-points): from 10 s (bands at 14 k-points) to 22 s (bands at 93 k-points) on 16 vCPUs (AMD EPYC), summing to 44 s.", "Our DFT code, HSE06 single point with band energies (18 atoms, 24 k-points, bands at 1 k-point): 3.9 min on 32 vCPUs (Intel Xeon).", "Our DFT code, r²SCAN single point with band energies (18 atoms, 36 k-points, bands at 4 k-points): 8 s on 16 vCPUs (AMD EPYC).", "Our DFT code, r²SCAN DFPT Γ-point phonons, permittivity and Born charges with their ground state (18 atoms, 36 k-points, further k-points of its own for the field's response): 94 s on 16 vCPUs (AMD EPYC).", "pydefect, finite-size charge corrections, 24 runs: 1 to 4 s each on 4 vCPUs (AMD EPYC), summing to 61 s.", "Its runs, timed or not, include those on the perfect crystal, and any on an element, but not those behind its hull of competing phases."]}}